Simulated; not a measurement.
{"formula": "BaIn4", "space_group": "I4/mmm", "property": "dilute substitutional solute", "of": {"solute": "Co"}, "method": {"name": "r²SCAN supercell, relaxed in a fixed cell and corrected for its strain", "program": "our DFT code", "known_error": "In pure non-magnetic metals, plain r²SCAN missed 22 measured heats of solution by 0.13 eV on average and up to 0.5, 32 changes of volume by 0.6 Å³ and up to 3.8, with transition metals' the worst, and 18 bindings with a vacancy by 0.07 eV and up to 0.2, and all three heats at saturation were 0.3 to 0.7 eV too high; no compound was checked."}, "notes": ["One atom of Co took the place of one of In or Ba in a supercell of 50 atoms that repeats every 11.2 Å, and the atoms were relaxed in the fixed cell. Each of three unlike sites was calculated.", "An element's sites are numbered in the order in which the structure lists them."], "caution": "Some of these results are doubtful; see the notes after them.", "values": {"replaces": "In", "site": ["In", "4e", 0, 0, 0.3828], "heat_of_solution_from_its_element_eV": 0.88, "chemical_potential_of_the_replaced_atom_for_that_heat_from_its_element_eV": -0.3, "heat_of_solution_at_saturation_eV": 0.88, "change_of_volume_Å3_per_solute_atom": -18.8, "solute_moment_μB": 1.7}, "structure": {"cell": {"a": 5.006, "c": 12.103}, "sites": [["Ba", "2a", 0, 0, 0], ["In", "4d", 0, 0.5, 0.25], ["In", "4e", 0, 0, 0.3828]], "relaxed_in": "r²SCAN", "starting_structure": "a calculated one from the Materials Project"}, "ground_state": {"method": "r²SCAN", "program": "our DFT code", "energy_above_hull_meV_per_atom": 0, "magnetic_order": "none"}, "repeats": [{"of": "a solute", "report": ["Co as a solute, by VASP in r²SCAN, with the atoms where our DFT code left them, and our DFT code's values in brackets: its heat of solution is 0.87 eV (0.88), its heat at saturation is 0.87 eV (0.88) and it changes the volume by −16.6 Å³ (−18.8).", "Only the sites that gave those values were repeated. The repeat keeps the first calculation's atoms and supercell, so it doesn't show whether a lower form was missed, or test the supercell's size. It takes the first calculation's corrections for finer k-points and for the cell's swelling, its bulk modulus, and its chemical potentials as counted from the elements."], "run_times": {"this_calculation": ["Our DFT code, r²SCAN single point (5 atoms, 120 k-points): 9 s on 4 vCPUs (AMD EPYC)."]}}], "notes_on_the_results": {"notes": ["Its heat of solution on In2 is 0.88 eV, counted from ferromagnetic fcc Co (space group Fm-3m, lower in r²SCAN than its usual form). That is for the growth of the host that favours the solute most, with a chemical potential, counted from the element at 0 K, of −0.30 eV for In, in equilibrium with solid BaIn₂ from the Materials Project. The heat would be 1.05 eV on In1 and 2.52 eV on Ba, in the growth that favours each. So those differences needn't be site preferences. The Co prefers the site of In2 to that of Ba by 2.78 eV where the host is grown poorest in In, and the site of In2 to that of Ba by 1.36 eV where it is poorest in Ba. None of the compounds of Co that were calculated would form first in that growth, so the heat at saturation is the same. The higher the heat at saturation, the less dissolves. r²SCAN puts the magnetic metal Co too low in energy beside many of its compounds, so a heat that is counted from it may be some tenths of an eV too high, above all where the solute loses its moment.", "With the Co on In2, relaxing moves the nearest atoms: 5 In by 0.24 Å inwards on average. The Co ends 0.08 Å off the site, and as nearest neighbours has 5 In at 2.61 to 2.71 Å. By the cell's stress and the host's bulk modulus, each atom of Co would shrink the crystal by 18.8 Å³, or 62% of a mean atom's volume. For the fixed cell's strain, 0.02 eV has been taken off its energy there. For a large misfit, larger cells changed the heats by up to 0.2 eV in our three tests, and may change them by more. The Co has a moment of 1.72 μB. A real solute's may fluctuate or be screened, which this calculation can't show, and its size and heat depend on it. The cell has a net moment of 1.51 μB, along the solute's.", "On In1 the Co would change the volume by −18.0 Å³, has a moment of 1.98 μB, and has 8 In at 2.72 to 3.63 Å.", "With the Co on Ba, a check fails. Of the 27 atoms over 6.4 Å away, it moves 1 by more than the 0.5 Å that is allowed. The largest such move is In's 0.57 Å, so the supercell may be too small for it, or the crystal unstable. That bears only on a much dearer site's figure.", "No site between the atoms was calculated. Each cell was relaxed again after the Co had been pushed 0.3 Å off its place, so that no symmetry could hold it. That lowered the cell's energy by 0.80 eV for the lone Co on Ba, and the results above are for that form. A lower form may still have been missed. Zero-point motion and the entropy of vibrations are left out.", "The remaining notes are on the crystal's structure and ground state.", "Learned potentials relaxed some other structures of this formula and put them higher, and DFT didn't calculate them, so one may still be lower."]}, "run_times": {"this_property": ["Our DFT code, r²SCAN single point, 15 runs: from 19 s (5 atoms, 960 k-points) to 20 min (50 atoms, 96 k-points, spin-polarised) on 16 vCPUs (AMD EPYC), summing to 92 min.", "Our DFT code, r²SCAN relaxation in a fixed cell, 13 runs (50 atoms, 12 k-points): from 44 s (4 steps) to 18 min (spin-polarised, 14 steps) on 16 vCPUs (AMD EPYC), summing to 45 min.", "Its runs, timed or not, include those on the perfect crystal, but not any shared ones behind its elements' energies and its competing phases."]}}